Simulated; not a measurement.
{"formula": "NaLiGeBr4", "space_group": "Imma", "property": "band gap", "method": {"name": "HSE06, without phonons or spin–orbit coupling, but for the values that name the coupling", "program": "dft", "known_error": "In our tests on 31 oxides and halides of Zn, Cd, Ga, In, Ge, Sn or Sb, HSE06's gap was nearly always narrower than the measured one, by 0.55 eV on average."}, "notes": ["Coordinates of k are in the reciprocal axes of the conventional cell."], "values": {"band_gap_eV": 3.42, "gap_type": "indirect", "valence_top_at": "zone-boundary point k = (0, 0, 1)", "conduction_bottom_at": "zone-boundary point k = (0.5, 0, 0.5)", "least_direct_gap_eV": 3.78, "least_direct_gap_at": "zone-boundary point k = (0.5, 0, 0.5)", "band_gap_with_spin_orbit_eV": 3.4}, "structure": {"cell": {"a": 8.086, "b": 8.17, "c": 11.615}, "sites": [["Na", "4c", 0.25, 0.25, 0.25], ["Li", "4e", 0, 0.25, 0.6401], ["Ge", "4a", 0, 0, 0], ["Br", "8h", 0, 0.002, 0.2398], ["Br", "8i", 0.2442, 0.25, 0.9981]], "relaxed_in": "r²SCAN+rVV10", "starting_structure": "a calculated one from the Alexandria database"}, "ground_state": {"method": "r²SCAN+rVV10", "program": "dft", "energy_above_hull_meV_per_atom": 28, "band_gap_eV": 2.88, "magnetic_order": "none"}, "notes_on_the_results": {"notes": ["The gap with spin–orbit coupling is HSE06's, less the 0.02 eV that the coupling takes from the gap in r²SCAN on this structure."]}, "run_times": {"this_property": ["HSE06 single point with band energies (14 atoms, 3×3×3 k-mesh, bands at 8 k-points): 33 s on 16 vCPUs (Intel Xeon).", "r²SCAN single point, 2 runs (14 atoms): 7 s (3×3×3 k-mesh) and 7 s (5×5×5 k-mesh) on 4 vCPUs.", "r²SCAN single point with band energies, 2 runs (14 atoms, 3×3×3 k-mesh): 4 s (bands at 55 k-points) and 8 s (bands at 49 k-points) on 16 vCPUs.", "r²SCAN single point with band energies (14 atoms, 3×3×3 k-mesh, bands at 15 k-points): 6 s on 4 vCPUs (AMD EPYC).", "r²SCAN+SOC single point with band energies (14 atoms, 3×3×3 k-mesh, with a search for the band edges over many further k-points): 5 s on 16 vCPUs (AMD EPYC).", "Together these used 15 vCPU-minutes.", "Of these, the runs added for a study of the band edges with spin–orbit coupling (methods run: r²SCAN, r²SCAN+SOC) used 5.9 vCPU-minutes.", "A calculation may also rest on runs that weren't added for it."]}}